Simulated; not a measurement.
{"formula": "ZnBeGe2N4", "space_group": "I-4", "property": "point defect", "of": {"defect": "Zn on Be's site"}, "method": {"name": "r²SCAN supercell at one k-point, searched from several starting structures in PBEsol, corrected for its size, and set against HSE06's band edges", "program": "VASP 6.6.1, with our DFT code for the band edges and the permittivity, and pydefect 0.10.1 for the correction"}, "notes": ["Charges from +2 to −2 were calculated, in a supercell of 80 atoms whose images lie 9.7 Å apart. There, at one mean-value k-point, away from Γ, VASP relaxed 15 defect structures with PBEsol, and then, with r²SCAN, the best at each charge that the defect held. A relaxation stops, often at its first step in the second functional, once it is predicted to gain under 4 meV more in the first or 8 meV in the second, and that gain is counted. One that runs out of steps may have up to 50 meV left. The size correction (after Kumagai and Oba) uses a static permittivity of 9.7 to 9.8 by axis.", "An electron that might trap itself beside it wasn't sought. Only the nearest neighbours are listed, so longer bonds may be left out. HSE06 often makes so wide a gap too narrow, by a few tenths of an eV or, in the widest, by over 2 eV, so levels may lie further from one edge or both than is given, and one just inside the true gap may be missed. The edges' error also passes into the formation energies of charged states, and of those with a shallow or localised carrier.", "The remaining notes are on the crystal's structure and ground state.", "The gap in r²SCAN is typically 20 to 30% too narrow, by our tests."], "caution": "Some of these results are doubtful; see the notes after them.", "values": {"host_band_gap_eV": 3.83, "stable_charges": [0], "transition_levels": [], "formation_energy_with_fermi_level_at_valence_band_top_eV": {"0": 0.23}, "formation_energy_with_fermi_level_in_mid_gap_eV": 0.23, "growth_for_these_energies": {"chemical_potentials_from_elements_at_0_K_eV": {"Zn": 0.0, "Be": -1.71}, "in_equilibrium_with": ["the phases into which the crystal would decompose, in its place", "elemental Ge", "elemental Zn", "solid BeGeN₂ from the Materials Project", "solid ZnGeN₂ from the Materials Project"]}}, "structure": {"cell": {"a": 4.352, "c": 8.648}, "sites": [["Zn", "2a", 0, 0, 0], ["Be", "2c", 0, 0.5, 0.25], ["Ge", "2b", 0, 0, 0.5], ["Ge", "2d", 0, 0.5, 0.75], ["N", "8g", 0.2286, 0.2429, 0.3658]], "relaxed_in": "r²SCAN", "starting_structure": "a calculated one from the Open Quantum Materials Database"}, "ground_state": {"method": "r²SCAN", "program": "our DFT code", "energy_above_hull_meV_per_atom": 38, "magnetic_order": "none"}, "notes_on_the_results": {"notes": ["Aligned by the mean electrostatic potential, HSE06's valence-band top lies 0.63 eV below r²SCAN's, and its conduction-band bottom 0.23 eV above r²SCAN's, whose gap is 2.96 eV with the supercell's settings. Unless it is said below, a deep level stays put while those edges move, so its depth changes by that edge's shift.", "The defect is neutral at every Fermi level, with no level in the gap.", "At a charge of 0, it has 4 N at 1.99 Å, where Be had 4 N at 1.80 Å.", "By these energies the crystal can't form from N₂ at 1000 K and 1 bar (−1.03 eV for N), so, of the growths that its competing phases allow, the one that needs the least of that gas is taken, whether or not it is the best. These energies put the crystal 38 meV per atom above its competing phases of other formulas, so it is taken as level with them, which narrows the chemical potentials' range or fixes them.", "With the Fermi level at the valence-band top, the formation energy is 3.19 eV at a charge of +2. By these runs that charge is never stable, and in a larger cell the defect may not keep it."], "on_the_method": {"known_error": "This sort of defect wasn't checked systematically, but donors' levels deeper than 0.1 eV were 0.4 eV from measured ones on average, and anion vacancies' 0.6 eV; formation energies were 0.5 eV off for Schottky and Frenkel pairs, nearly all in halides, and a like calculation of neutral oxygen vacancies was 0.8 eV off."}}, "run_times": {"this_property": ["Our DFT code, r²SCAN single point (8 atoms, 128 k-points): 4 s on 4 vCPUs (AMD EPYC 9R45).", "Our DFT code, HSE06 single point (8 atoms, 128 k-points): 15 s on 16 vCPUs (AMD EPYC).", "Our DFT code, r²SCAN single point with band energies (8 atoms, 245 k-points, bands at 4 k-points): 8 s on 4 vCPUs (AMD EPYC).", "Our DFT code, r²SCAN DFPT Γ-point phonons, permittivity and Born charges with their ground state (8 atoms, 6×6×6 k-mesh, further k-points of its own for the field's response): 18 s on 16 vCPUs (AMD EPYC).", "pydefect, finite-size charge corrections, 14 runs: 2 s each on 4 vCPUs (AMD EPYC), summing to 28 s.", "Its runs, timed or not, include those on the perfect crystal, and any on an element, but not those behind its hull of competing phases."]}}